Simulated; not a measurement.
{"formula": "SrNi2P2", "space_group": "P4/nmm", "property": "band gap", "method": {"name": "HSE06, without phonons or spin–orbit coupling", "program": "dft", "known_error": "In our tests HSE06 closed several narrow gaps, of up to 0.3 eV, and an optical one of 0.75 eV. A zero can also be false where the real crystal has a lower symmetry."}, "caution": "The crystal's structure or ground state is in some doubt; see the notes after the results.", "values": {"band_gap_eV": 0.0}, "measured": ["Measured on SrNi2P2 (Immm): band gap 0 eV (a metal, no gap).", "Measured on SrNi2P2 (phase not stated): band gap 0 eV (a metal, no gap)."], "structure": {"origin_choice": 2, "cell": {"a": 4.053, "c": 9.412}, "sites": [["Sr", "2c", 0.25, 0.25, 0.2521], ["Ni", "2a", 0.75, 0.25, 0], ["Ni", "2c", 0.25, 0.25, 0.6098], ["P", "2b", 0.75, 0.25, 0.5], ["P", "2c", 0.25, 0.25, 0.8754]], "relaxed_in": "r²SCAN", "starting_structure": "a calculated one from the Alexandria database"}, "ground_state": {"method": "r²SCAN", "program": "dft", "energy_above_hull_meV_per_atom": 63, "band_gap_eV": 0.0, "magnetic_order": "none"}, "notes_on_the_results": {"notes": ["The remaining notes are on the crystal's structure and ground state.", "The crystal lies 63 meV per atom above another structure of this formula, one built by analogy with a form of SrFe₂P₂, in space group I4/mmm.", "Another structure of this formula, one from the Materials Project in space group Immm, lies 55 meV per atom below the crystal."]}, "run_times": {"this_property": ["HSE06 single point with band energies (10 atoms, 147 k-points, bands at 6 k-points): 15 s on 16 vCPUs (AMD EPYC)."]}}